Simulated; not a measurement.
{"formula": "Sr2TaMoO6", "space_group": "I4/m", "property": "band gap", "method": {"name": "HSE06, without phonons or spin–orbit coupling", "program": "dft", "known_error": "In our one test on a magnet of a 4d or 5d metal HSE06's gap was about 2 eV wider than the measured one, and in 44 magnetic insulators of 3d metals it missed by 0.7 eV on average."}, "notes": ["Whether the gap is direct is judged in the zone of the magnetic cell, which is twice as large as the crystal's primitive cell and folds its bands.", "Spin–orbit coupling, which is left out, may change this gap.", "An atomic sphere holds only a third to three quarters of a 4d or 5d ion's spin.", "The remaining notes are on the crystal's structure and ground state.", "The gap in r²SCAN+U may be too narrow, but a U on Mo or W can also open a gap in a crystal that is really a metal.", "r²SCAN+U can choose the wrong magnetic order, or give one to a crystal that really has none."], "caution": "Some of these results are doubtful; see the notes after them.", "values": {"band_gap_eV": 2.01, "gap_type": "indirect", "least_direct_gap_eV": 2.37, "band_gap_with_spin_orbit_eV": null, "sizes_of_the_largest_moments_within_atomic_spheres_μB": {"Mo": 1.61}}, "structure": {"cell": {"a": 5.674, "c": 8.161}, "sites": [["Sr", "4d", 0, 0.5, 0.25], ["Ta", "2a", 0, 0, 0], ["Mo", "2b", 0, 0, 0.5], ["O", "4e", 0, 0, 0.2428], ["O", "8h", 0.194, 0.2902, 0]], "relaxed_in": "r²SCAN+U (U = 2.7 eV on Mo)", "starting_structure": "a calculated one, made by putting other elements into a structure from the Materials Project or the Crystallography Open Database and relaxing it with the learned potential PET-OMat"}, "ground_state": {"method": "r²SCAN+U", "program": "dft", "energy_above_hull_meV_per_atom": 0, "band_gap_eV": 2.22, "band_gap_with_spin_orbit_eV": 2.21, "magnetic_order": "antiferromagnetic"}, "notes_on_the_results": {"notes": ["HSE06 can hold up moments and open a false gap in a compound of a 4d or 5d metal that is really a metal, as many ruthenates and molybdates are.", "HSE06 with spin–orbit coupling isn't set up here for magnets. The change that the coupling makes in r²SCAN+U would leave a gap of 2.00 eV, but what it does to this partly filled shell there needn't hold in HSE06.", "The remaining notes are on the crystal's structure and ground state.", "The lowest calculated mixture of competing phases rests on the fitted energy of Mo, with which that metal's compounds are usually off by 0.1 eV for each of its atoms, and seldom by over 0.3. Alloys and other metal-rich compounds of Mo are left out in r²SCAN+U, and one of them might lower the mixture."]}, "run_times": {"this_property": ["HSE06 single point with band energies (20 atoms, 32 k-points, bands at 1 k-point, spin-polarised): 37 s on 16 vCPUs (AMD EPYC).", "PBEsol+U single point (20 atoms, 18 k-points, spin-polarised): 8 s on 4 vCPUs (AMD EPYC).", "HSE06 single point (20 atoms, 32 k-points, spin-polarised): 1.8 min on 16 vCPUs (AMD EPYC).", "Together these used 40 vCPU-minutes."]}}